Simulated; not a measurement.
{"formula": "CsLaBeSe3", "space_group": "Cmcm", "property": "spin–orbit splittings at the band edges", "method": {"name": "r²SCAN with spin–orbit coupling", "program": "dft", "known_error": "In our tests on 11 semiconductors with no atom heavier than tellurium, r²SCAN's split-off energies were typically 5% under the measured ones (in Carrier and Wei, arXiv:cond-mat/0403409), while its gaps are usually too narrow, and its spin splittings have had only one test against measurement (Sakano et al., arXiv:1205.3005)."}, "notes": ["The bands, and so the gap, were made self-consistent with spin–orbit coupling, with no atom moved.", "The crystal has an inversion, which with time reversal keeps every level twofold, so no band's spins are split.", "Coordinates of k are in the reciprocal axes of the conventional cell.", "The remaining notes are on the crystal's structure and ground state.", "The gap in r²SCAN+rVV10 is typically 20 to 30% too narrow, by our tests."], "caution": "Some of these results are doubtful; see the notes after them.", "values": {"r²SCAN_gap_without_the_coupling_eV": 2.72, "r²SCAN_gap_with_the_coupling_eV": 2.62, "valence_top_at": "Γ", "conduction_bottom_at": "zone-boundary point k = (0, 1, 0)", "valence_spin_splitting_meV": 0, "valence_spin_splitting_coefficient_α_eV_Å": 0, "conduction_spin_splitting_meV": 0, "conduction_spin_splitting_coefficient_α_eV_Å": 0}, "structure": {"cell": {"a": 4.226, "b": 15.643, "c": 11.383}, "sites": [["Cs", "4c", 0, 0.2639, 0.25], ["La", "4a", 0, 0, 0], ["Be", "4c", 0, 0.5454, 0.25], ["Se", "4c", 0, 0.9534, 0.25], ["Se", "8f", 0, 0.3805, 0.5846]], "relaxed_in": "r²SCAN+rVV10", "starting_structure": "a calculated one from the Open Quantum Materials Database"}, "ground_state": {"method": "r²SCAN+rVV10", "program": "dft", "energy_above_hull_meV_per_atom": 65, "magnetic_order": "none"}, "notes_on_the_results": {"notes": ["Without the coupling, the valence edge at Γ has three levels within 109 meV. With it, the second pair of levels there lies 60 meV lower than the first, and the third 222 meV lower. The closest fit to one threefold level has a split-off energy of 169 meV. That doesn't count as a value, since without the coupling another level lies only 232 meV beyond them, and may be among those pairs.", "Without the coupling, the conduction edge isn't a threefold level that lies clear of the other bands, so it gets no split-off energy."]}, "run_times": {"this_property": ["r²SCAN single point, 2 runs (12 atoms): 11 s (24 k-points) and 23 s (120 k-points) on 4 vCPUs (Intel Xeon).", "r²SCAN single point with band energies (12 atoms, 24 k-points, bands at 49 k-points): 17 s on 16 vCPUs (Intel Xeon).", "r²SCAN single point with band energies (12 atoms, 24 k-points, bands at 18 k-points): 20 s on 4 vCPUs (Intel Xeon).", "r²SCAN+SOC single point with band energies (12 atoms, 24 k-points, with a search for the band edges over many further k-points): 24 s on 16 vCPUs (Intel Xeon).", "Together these used 15 vCPU-minutes."]}}